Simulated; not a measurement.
{"formula": "LaAgSe2", "space_group": "R-3m", "property": "band gap", "method": {"name": "HSE06, without phonons or spin–orbit coupling, but for the values that name the coupling", "program": "dft", "known_error": "In our tests on 80 compounds of Cu or Ag, HSE06 missed the measured gap by 0.35 eV on average, and was usually too narrow."}, "notes": ["HSE06's band edges were sought on its k-mesh, at points where the ground state's bands lie at or near their edges, and where its own levels pointed to a narrower gap. So a place that symmetry doesn't fix is usually taken from those bands, and is only rough.", "Coordinates of k are in the reciprocal axes of the conventional cell."], "values": {"band_gap_eV": 2.57, "gap_type": "indirect", "valence_top_at": "near k = (0, 0.23, 0.48)", "conduction_bottom_at": "zone-boundary point k = (0, 0.5, 1)", "least_direct_gap_eV": 2.81, "least_direct_gap_at": "near k = (0.01, 0.26, 0.61)", "band_gap_with_spin_orbit_eV": 2.55}, "structure": {"cell": {"a": 4.384, "c": 18.464}, "sites": [["Ag", "3a", 0, 0, 0], ["La", "3b", 0, 0, 0.5], ["Se", "6c", 0, 0, 0.2537]], "relaxed_in": "r²SCAN+rVV10", "starting_structure": "a calculated one from the Alexandria database"}, "ground_state": {"method": "r²SCAN+rVV10", "program": "dft", "energy_above_hull_meV_per_atom": 85, "band_gap_eV": 2.16, "magnetic_order": "none"}, "notes_on_the_results": {"notes": ["The gap with spin–orbit coupling is HSE06's, less the 0.02 eV that the coupling takes from the gap in r²SCAN on this structure.", "The remaining notes are on the crystal's structure and ground state.", "Another structure of this formula, one built by analogy with a form of LaCuSe₂, in space group P2_1/c, lies 85 meV per atom below the crystal."]}, "run_times": {"this_property": ["HSE06 single point with band energies (4 atoms, 108 k-points, bands at 6 k-points): 19 s on 16 vCPUs (Intel Xeon).", "r²SCAN single point, 2 runs (4 atoms): 6 s (108 k-points) and 8 s (392 k-points) on 4 vCPUs (Intel Xeon).", "r²SCAN single point with band energies, 4 runs (4 atoms, 108 k-points): from 7 s (bands at 12 k-points) to 9 s (bands at 82 k-points) on 4 vCPUs (Intel Xeon), summing to 32 s.", "r²SCAN+SOC single point with band energies (4 atoms, 108 k-points, with a search for the band edges over many further k-points): 7 s on 16 vCPUs (Intel Xeon).", "Together these used 10 vCPU-minutes.", "Of these, the runs added for a study of the band edges with spin–orbit coupling (methods run: r²SCAN, r²SCAN+SOC) used 4.9 vCPU-minutes.", "A calculation may also rest on runs that weren't added for it."]}}